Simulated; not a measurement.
{"formula": "C13H14CoN2O8S2", "space_group": "P-1", "property": "Bader charges", "method": {"name": "r²SCAN+rVV10, with Bader's analysis of the density", "program": "our DFT code", "known_error": "In our tests on over 100 crystals, our DFT code's and VASP's mean charges of an element differed by 0.01 e in the median, and by about 0.3 e at most, in perchlorates, where our DFT code's match a calculation with all the electrons."}, "notes": ["Sites are numbered by element in the order of the structure's list, and are given only where an element's atoms differ by 0.05 e or more.", "A Bader charge is not an oxidation state: in a salt it's usually smaller, and in an alloy it also counts how the atoms share the space.", "Our own script averages the atoms' charges, and gives any maximum of the density on a bond between two like atoms of a non-metal or metalloid to those atoms.", "The remaining notes are on the crystal's structure and ground state.", "Without a U, the gap in r²SCAN+rVV10 of a compound with moments on an open d shell can be several times too narrow.", "r²SCAN+rVV10 can choose the wrong magnetic order, or give one to a crystal that really has none."], "caution": "The crystal's structure or ground state is in some doubt; see the notes after the results.", "values": {"mean_charges_e": {"N": -1.34, "H": 0.26, "Co": 1.44, "C": 0.13, "O": -1.37, "S": 3.42}, "charges_of_unlike_sites_e": {"H1": 0.09, "H2": 0.64, "H3": 0.1, "H4": 0.64, "H5": 0.64, "H6": 0.12, "H7": 0.15, "H8": 0.11, "H9": 0.65, "H10": 0.08, "H11": 0.12, "H12": 0.09, "H13": 0.07, "H14": 0.12, "C1": 0.56, "C2": -0.01, "C3": -0.03, "C4": 0.52, "C5": 0.0, "C6": 0.51, "C7": 0.58, "C8": -0.33, "C9": -0.02, "C10": 0.01, "C11": 0.0, "C12": -0.02, "C13": -0.02, "O1": -1.41, "O2": -1.41, "O3": -1.25, "O4": -1.26, "O5": -1.41, "O6": -1.4, "O7": -1.41, "O8": -1.41}, "mean_basin_volumes_Å3": {"N": 13.1, "H": 4.9, "Co": 9.3, "C": 10.1, "O": 17.3, "S": 5.0}}, "structure": {"cell": {"a": 7.582, "b": 9.438, "c": 11.828, "alpha": 83.48, "beta": 76.28, "gamma": 88.07}, "sites": [["N", "2i", 0.1247, 0.1897, 0.1027], ["N", "2i", 0.2221, 0.0317, 0.2797], ["H", "2i", 0.0175, 0.3743, 0.0379], ["H", "2i", 0.0263, 0.5114, 0.7061], ["H", "2i", 0.0792, 0.3082, 0.8326], ["H", "2i", 0.1588, 0.9885, 0.6498], ["H", "2i", 0.1879, 0.583, 0.7359], ["H", "2i", 0.2266, 0.0748, 0.7902], ["H", "2i", 0.2272, 0.5108, 0.4445], ["H", "2i", 0.2503, 1.0061, 0.4489], ["H", "2i", 0.2812, 0.8504, 0.654], ["H", "2i", 0.3584, 0.8438, 0.8657], ["H", "2i", 0.3705, 0.426, 0.5343], ["H", "2i", 0.4117, 0.7742, 0.4314], ["H", "2i", 0.4442, 0.695, 0.0304], ["H", "2i", 0.4686, 0.6676, 0.2414], ["Co", "2i", 0.0794, 0.2244, 0.2776], ["C", "2i", 0.0818, 0.2738, 0.0153], ["C", "2i", 0.1166, 0.236, 0.9011], ["C", "2i", 0.197, 0.1061, 0.8778], ["C", "2i", 0.204, 0.062, 0.0807], ["C", "2i", 0.2426, 0.0141, 0.9687], ["C", "2i", 0.255, 0.9769, 0.1756], ["C", "2i", 0.2774, 0.9582, 0.3675], ["C", "2i", 0.2895, 0.4106, 0.4717], ["C", "2i", 0.3292, 0.8788, 0.9525], ["C", "2i", 0.3426, 0.8446, 0.157], ["C", "2i", 0.3681, 0.8271, 0.3565], ["C", "2i", 0.3763, 0.797, 0.0434], ["C", "2i", 0.3996, 0.7694, 0.2518], ["O", "2i", -0.0103, 0.3762, 0.6296], ["O", "2i", 0.018, 0.2547, 0.4568], ["O", "2i", 0.0551, 0.5842, 0.7518], ["O", "2i", 0.1603, 0.8898, 0.685], ["O", "2i", 0.1914, 0.1701, 0.6013], ["O", "2i", 0.3188, 0.3453, 0.2596], ["O", "2i", 0.4243, 0.5442, 0.6964], ["O", "2i", 0.5006, 0.2086, 0.38], ["S", "2i", 0.1087, 0.292, 0.5461], ["S", "2i", 0.4331, 0.3486, 0.3437]], "relaxed_in": "r²SCAN+rVV10", "starting_structure": "a measured one from the Crystallography Open Database"}, "ground_state": {"method": "r²SCAN+rVV10", "program": "our DFT code", "energy_above_hull_meV_per_atom": 203, "magnetic_order": "ferromagnetic", "kind_of_order_is_decided_in_this_method": false}, "notes_on_the_results": {"notes": ["The basins leave out 6% of the cell, where the density is under 0.001 electrons per bohr³.", "The remaining notes are on the crystal's structure and ground state.", "The magnetic order is undecided, since the lowest states are too close to rank with confidence."]}, "run_times": {"this_property": ["Our DFT code, r²SCAN+rVV10 single point with Bader charges (80 atoms, 60 k-points, spin-polarised): 7.2 min on 16 vCPUs (Intel Xeon)."]}}